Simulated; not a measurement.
{"formula": "Sc2HfS5", "space_group": "Cmcm", "property": "relaxed structure and formation energy", "method": {"name": "r²SCAN", "program": "dft", "known_error": "On compounds other than oxides and halides in our tests, it missed measured formation enthalpies by 0.06 eV per atom and volumes by 1.6% on average. Its competing phases and elements may have used one too. Put on one zero, their energies agreed within 0.13 meV per atom in nine of ten, but about one magnetic run in fifty ended in another state."}, "notes": ["A learned potential took the relaxation's first steps, and DFT finished it. No distortion of lower symmetry was looked for, except any that an order of spins or orbitals brings, so the crystal may be unstable against one.", "The values with spin–orbit coupling rest on a further run, with no atom moved. All the others leave it out.", "The hull is built from a list of measured and predicted phases of these elements, in the same method. Most of those were relaxed by a learned potential and then loosely by DFT, which in a few left the potential's cell as it was.", "In our tests the cohesive energies of 22 transition metals missed by 0.4 eV per atom on average, and a compound carries its elements' errors in proportion.", "A label such as S1 counts that element's sites, in the structure's order.", "The formation energy is relative to hcp Sc (ferromagnetic in r²SCAN, unlike the real metal; the moments lower that metal by about 40 meV per Sc atom), hcp Hf and orthorhombic S₈.", "Our list of phases has no other structure of this formula, so none was compared.", "The gap in r²SCAN is typically 20 to 30% too narrow, by our tests."], "values": {"formation_energy_eV_per_atom": -1.974, "energy_above_hull_meV_per_atom": 76, "cohesive_energy_eV_per_atom": 5.62, "band_gap_eV": 1.76, "gap_is_direct": false, "least_direct_gap_eV": 1.89, "density_g_per_cm3": 3.76, "volume_Å3_per_atom": 23.66, "magnetic_order": "none", "formation_energy_with_spin_orbit_eV_per_atom": -1.972, "band_gap_with_spin_orbit_eV": 1.75, "least_direct_gap_with_spin_orbit_eV": 1.89, "dimensions_of_bonding": 3, "is_polar": false, "nearest_neighbours_Å": {"Hf–S": 2.45, "Sc–S": 2.48}, "neighbours": {"Sc": "6 S at 2.48 to 2.71 Å [ScS₆ octahedron, angles 80 to 100°]", "Hf": "6 S (2 at 2.45, 2 at 2.58 and 2 at 2.61 Å)", "S1": "2 Hf at 2.58 Å and 2 Sc at 2.71 Å", "S2": "1 Hf at 2.45 Å and 2 Sc at 2.48 and 2.51 Å", "S3": "3 Sc (2 at 2.55 and 1 at 2.65 Å) and 1 Hf at 2.61 Å"}, "shortest_distances_of_other_pairs_Å": {"Sc–Hf": 3.81, "Sc–Sc": 3.82}, "lowest_mixture_of_other_formulas": [{"formula": "Sc2S3", "space_group": "Fddd", "share_of_atoms": 0.625, "formation_energy_eV_per_atom": -2.197, "structure_is_from": "the Materials Project"}, {"formula": "HfS2", "space_group": "P-3m1", "share_of_atoms": 0.375, "formation_energy_eV_per_atom": -1.804, "structure_is_from": "the Materials Project"}], "energy_above_that_mixture_meV_per_atom": 76}, "structure": {"cell": {"a": 5.012, "b": 12.272, "c": 12.311}, "sites": [["Sc", "8f", 0, 0.1458, 0.0545], ["Hf", "4c", 0, 0.7997, 0.25], ["S", "4c", 0, 0.2482, 0.25], ["S", "8f", 0, 0.0474, 0.6216], ["S", "8f", 0, 0.3186, 0.5742]], "relaxed_in": "r²SCAN", "before_relaxation": {"source": "a calculated one from the Alexandria database", "space_group": "Cmcm", "cell": {"a": 5.023, "b": 12.313, "c": 12.332}, "sites": [["Sc", "8f", 0, 0.146, 0.0541], ["Hf", "4c", 0, 0.7997, 0.25], ["S", "4c", 0, 0.2481, 0.25], ["S", "8f", 0, 0.047, 0.622], ["S", "8f", 0, 0.3184, 0.5744]]}}, "notes_on_the_results": {"notes": ["Through its 6 S, Sc shares edges with 3 Sc and 3 Hf, and corners with 3 Sc (Sc–S–Sc 125 to 157°) and 1 Hf. Through its 6 S, Hf shares edges with 6 Sc, and corners with 2 Sc and 2 Hf (Hf–S–Hf 152°).", "No moments survive from a start with parallel spins.", "The band gap is indirect, from Γ to a point near k = (0.11, 1, 0). The least direct gap lies at Γ. Here k is in the reciprocal axes of the conventional cell."]}, "run_times": {"relaxation_and_ground_state": ["The learned potential PET-MAD, first guess at the structure, which DFT may not use (16 atoms): 14 s on 4 vCPUs (AMD EPYC).", "r²SCAN single point, 3 runs (16 atoms): from 11 s (16 k-points) to 21 s (24 k-points, spin-polarised) on 4 vCPUs (AMD EPYC), summing to 52 s.", "r²SCAN relaxation (16 atoms, 24 k-points, 5 steps): 23 s on 4 vCPUs (AMD EPYC).", "r²SCAN single point with band energies (16 atoms, 24 k-points, bands at 36 k-points): 9 s on 16 vCPUs (AMD EPYC).", "r²SCAN single point with band energies (16 atoms, 24 k-points, bands at 24 k-points): 19 s on 4 vCPUs (AMD EPYC).", "r²SCAN+SOC single point with band energies (16 atoms, 16 k-points, bands at 11 k-points): 21 s on 16 vCPUs (AMD EPYC).", "Together these used 15 vCPU-minutes."]}}